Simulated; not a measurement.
{"formula": "Ca5SeS4", "space_group": "C2/m", "property": "band gap under pressure", "method": {"name": "r²SCAN, from cells of slightly less and more volume with the shape and atoms relaxed, at 0 K", "program": "dft", "known_error": "In our tests of r²SCAN on nine mostly stiff crystals without moments, the gap's dE/d ln V was on average 1.0 eV from the measured one and its dE/dP 7 meV per GPa, though a soft crystal's error per GPa can be many times that."}, "notes": ["The remaining notes are on the crystal's structure and ground state.", "The gap in r²SCAN is typically 20 to 30% too narrow, by our tests."], "values": {"gap_slope_with_pressure_meV_per_GPa": -40.1, "gap_slope_with_log_volume_eV": 2.37, "least_direct_gap_slope_with_log_volume_eV": 1.48, "hydrostatic_bulk_modulus_GPa": 59.3}, "structure": {"cell": {"a": 13.471, "b": 4.06, "c": 9.952, "beta": 119.5}, "sites": [["Ca", "2a", 0, 0, 0], ["Ca", "4i", 0.2022, 0, 0.805], ["Ca", "4i", 0.3968, 0, 0.6038], ["Se", "2c", 0, 0, 0.5], ["S", "4i", 0.2004, 0, 0.298], ["S", "4i", 0.4006, 0, 0.0993]], "relaxed_in": "r²SCAN", "starting_structure": "a calculated one from the Alexandria database"}, "ground_state": {"method": "r²SCAN", "program": "dft", "energy_above_hull_meV_per_atom": 6, "band_gap_eV": 2.66, "magnetic_order": "none"}, "notes_on_the_results": {"notes": ["With 2% less and more volume (steps of 0.02 in ln V), and the shape and atoms relaxed, the pressure changes by +1.23 and −1.14 GPa, which is a bulk modulus of 59.3 GPa. Each 1% of volume changes a by 0.33%, b by 0.33% and c by 0.33%, and the angles too.", "The r²SCAN gap changes by −50 meV when squeezed and by +45 meV when stretched, so dE/d ln V is 2.37 eV and dE/dP is −40.1 meV per GPa.", "The least direct gap changes by −33 meV when squeezed and by +26 meV when stretched, so its dE/d ln V is 1.48 eV and its dE/dP is −25.0 meV per GPa."]}, "run_times": {"this_property": ["r²SCAN relaxation in a fixed cell, 7 runs (10 atoms, 180 k-points): from 9 s (1 step) to 13 s (3 steps) on 16 vCPUs (AMD EPYC), summing to 82 s.", "r²SCAN single point with band energies, 3 runs (10 atoms, 48 k-points, bands at 61 k-points): 19 to 21 s each on 4 vCPUs (AMD EPYC), summing to 60 s.", "Together these used 26 vCPU-minutes."]}}